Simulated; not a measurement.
{"formula": "NaSc(SeO3)2", "space_group": "Pnma", "property": "relaxed structure and ground state", "method": {"name": "BEEF-vdW", "program": "VASP 6.6.1", "in_general": "The crystal is relaxed with density functional theory in VASP, a plane-wave PAW code, using BEEF-vdW, a nonlocal van der Waals functional that was trained on molecules, solids and surfaces, with spin. DFT starts from a learned potential's guess (PET-MAD or PET-OMat) where that lies near the starting structure, and from the starting structure too where the guess goes far. A few collinear magnetic orders are tried wherever a moment survives, and the relaxation keeps the starting symmetry unless such an order lowers it. All this is at 0 K, for perfectly ordered crystals, without zero-point energy, spin–orbit coupling or a Hubbard U. VASP gives the energies, forces and stresses, and our own optimiser moves the atoms and the cell, with the stress corrected for the finite cutoff."}, "structure": {"cell": {"a": 13.039, "b": 5.578, "c": 8.361}, "sites": [["Na", "4c", 0.105, 0.25, 0.0158], ["Sc", "4c", 0.3969, 0.25, 0.1982], ["Se", "4c", 0.2091, 0.25, 0.4973], ["Se", "4c", 0.4318, 0.25, 0.7831], ["O", "4c", 0.3349, 0.25, 0.4339], ["O", "4c", 0.4723, 0.25, 0.9783], ["O", "8d", 0.0001, 0.5127, 0.2012], ["O", "8d", 0.214, 0.0067, 0.6251]], "relaxed_in": "BEEF-vdW", "starting_structure": "a measured one from the Crystallography Open Database", "before_relaxation": {"space_group": "Pnma", "cell": {"a": 12.807, "b": 5.465, "c": 8.141}, "sites": [["Na", "4c", 0.1139, 0.25, 0.0119], ["Sc", "4c", 0.4001, 0.25, 0.1999], ["Se", "4c", 0.2076, 0.25, 0.4948], ["Se", "4c", 0.4312, 0.25, 0.7818], ["O", "4c", 0.3338, 0.25, 0.4359], ["O", "4c", 0.4751, 0.25, 0.9762], ["O", "8d", 0.0029, 0.5123, 0.1993], ["O", "8d", 0.2102, 0.0089, 0.6233]]}}, "values": {"volume_Å3_per_atom": 15.2, "density_g_per_cm3": 3.52, "formation_energy_eV_per_atom": -1.727, "band_gap_eV": 3.95, "least_direct_gap_eV": 3.95, "magnetic_order": "none"}, "measured": ["Measured at 298 K: a = 12.807 Å, b = 5.465 Å and c = 8.141 Å (Song and Ok, Inorganic Chemistry, 2015; COD 4342919). The relaxed volume is 6.7% larger. In the measured cell, the relaxed fractional coordinates put every atom within 0.12 Å of its measured place."], "notes_on_the_results": {"notes": ["Relaxed NaSc(SeO₃)₂: space group Pnma, 40 atoms in the primitive cell, 15.20 Å³ per atom, 3.52 g/cm³", "Neighbours: Na has 8 O at 2.53 to 2.98 Å [1 more O at 3.55 Å]. Sc has 6 O (1 at 2.08, 3 at 2.13 and 2 at 2.16 Å) [ScO₆ octahedron, angles 83 to 95°]. Se1 and Se2 have 3 O at 1.72 to 1.73 Å [SeO₃ trigonal pyramid]. O1 has 1 Se at 1.72 Å, 1 Sc at 2.13 Å (Se–O–Sc 130°) and 2 Na at 2.98 Å. O2 has 1 Se at 1.72 Å and 1 Sc at 2.08 Å (Se–O–Sc 134°). O3 has 1 Se at 1.73 Å, 1 Sc at 2.16 Å (Se–O–Sc 133°) and 2 Na at 2.53 and 2.63 Å. O4 has 1 Se at 1.73 Å, 1 Sc at 2.13 Å (Se–O–Sc 133°) and 1 Na at 2.91 Å. The shortest Na–Sc distance is 3.62 Å and Na–Na 3.92 Å.", "Formation energy: −1.727 eV per atom, from bcc Na (space group Im-3m), hcp Sc (space group P6_3/mmc, ferromagnetic in BEEF-vdW, unlike the real metal), trigonal Se (space group P3_121) and O₂ molecules.", "Magnetism: no moments survive from a start with parallel spins.", "Band gap (BEEF-vdW): 3.95 eV, direct, at Γ."]}, "run_times": {"this_calculation": ["The learned potential PET-MAD, first guess at the structure, which DFT may not use (40 atoms): 17 s on 4 vCPUs (AMD EPYC).", "VASP, BEEF-vdW single point, 2 runs (40 atoms): 4.5 min (12 k-points, spin-polarised, light settings) and 4.6 min (36 k-points) on 32 vCPUs (AMD EPYC).", "The learned potential PET-OMat, finite-difference Hessian to precondition DFT's relaxation (40 atoms): 10 s on 4 vCPUs (Intel Xeon).", "VASP, BEEF-vdW relaxation (40 atoms, 12 k-points, 5 steps): 8.5 min on 32 vCPUs (AMD EPYC).", "VASP, BEEF-vdW single point with band energies (40 atoms, 16 k-points, bands at 63 k-points): 14 min on 32 vCPUs (AMD EPYC).", "Together these used 17 vCPU-hours."]}}